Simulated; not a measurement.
{"what": "The passage of one K atom through monolayer 1H-NbS₂ with two S vacancies, one in each face and as close as they can be.", "series": ["Metals through monolayer 1H-NbS₂ with two S vacancies, one in each face and as close as they can be (the metal changes)", "K through openings in monolayer 1H-NbS₂ (the opening changes)", "K through sheets with two chalcogen vacancies, one in each face and as close as they can be (the sheet changes)"], "method": "Plane-wave PAW DFT in our DFT code, with a smooth cutoff about 330 eV, Gaussian smearing of 0.1 eV, a dipole correction and a search for lower electronic states at each minimum and top. Structures, and every value that names no other method, are from rev-vdW-DF2 on a shifted 2×2 k-mesh, at its own lattice constant. The values of r²SCAN+rVV10, RPBE are single points at those structures, and not their own minima or saddles. RPBE has no dispersion. In our tests r²SCAN+rVV10 made cells of this sheet magnetic with no guest, which is probably false and makes that method's values noisy. Each value under energies includes the change that rev-vdW-DF2 gave on a shifted 4×4 k-mesh. The periodic cell is neutral, with one guest, and the sheet free-standing, with no substrate, metal film or field. Energies are static, with no zero-point or thermal terms, and with collinear spin and no spin–orbit coupling.", "search": "The learned potential PET-MAD-S 1.6 proposed the structures: it dropped the atom on up to ten spots of each face (or of one, where they're alike) and put it at 16 random places in the sheet, all within 2.5 Å of the defect's middle, and relaxed 15 ways through, of which 2 had their minima relaxed in DFT. The minima and tops given here were then relaxed in rev-vdW-DF2, with every atom free and the cell fixed, the tops by a climbing elastic band. The atom was also dropped into the widest channel in rev-vdW-DF2 itself. The path is the lowest over all those hops, which may be joined through copies by symmetry. Hops that looked far lower than the highest weren't climbed. No path was tried on which the atom stays behind in place of one of the sheet's, so a lower route may exist. The landings and the path were chosen on the coarser k-mesh. In choosing the deepest minimum, one more within 0.15 eV of the lowest was also compared on the finer one.", "lab_check": "The barriers are unchecked, as we found no measured one for a metal's passage through a known opening. Against related measurements, mostly on supported sheets or bulk crystals, r²SCAN+rVV10 missed two of our marks. Taking a top under the free atom's energy plus 0.3 eV as passable, it gave 4 of 5 reported outcomes (3 of them inferred with DFT's help), but not the only one that was blocked, Au at bilayer silica. For K on graphene it gave a binding 46% (0.46 eV) stronger, and a height just over 7% lower, than those on graphite, against marks of 25% and 7%. It met our marks on 6 bond lengths in graphene's holes (1.2% off on average; 4 are EXAFS fits of N-doped carbon powders) and on adatoms' sites and magnetism (5 of 6 right, but not Co's site).", "known_errors": "The search can miss a lower path or minimum. A second one, with other random starts and twice the effort, moved 5 of 58 random cases' barriers by over 0.1 eV: one down by 0.4 eV (53%), and four up by 8 to 14%. Another learned potential led DFT to a barrier over 0.1 eV lower in 2 of 27 (by 4 to 5%), and to such a deeper minimum in 1 of 28 (by 7% of its binding). Cells about twice as large moved 10 barriers by 0.05 eV on average (1.5% of their mean, but 45% of the smallest), and their binding energies by up to 7%, though the cases that depend most on the k-mesh weren't among them. In 4 cases VASP, on the same structures, differed by up to 0.02 eV in the barrier (at most 8%) and up to 0.13 eV in the binding energy (29% of that one).", "definitions": "A minimum counts if the guest has pulled none of the sheet's atoms from its place and lies within 3.3 Å of the defect's axis, or else only where no other was found. A landing is the lowest such one that an atom dropped from that side relaxed into, which can lie within the sheet, or at which the proposed paths stopped at over 2.1 Å from the middle on that side, if the way from there has the same top. A barrier is the path's top over that landing, so it leaves out the energy to get away again afterwards. The binding energy is the free atom's and the empty sheet's, less that of the deepest minimum that counts, which needn't lie on the path. A height is over the sheet's middle plane, as that lies about the atom. The solid metal is bcc K.", "empty_sheet": {"cell": "Nb16S30", "unstrained_lattice_constant_A": 3.332, "faces_are_alike": true, "widest_straight_channel_radius_to_the_nuclei_A": 1.89, "cell_moment_muB": {"rev-vdW-DF2": 0.0, "r²SCAN+rVV10": 1.86, "RPBE": 0.59}, "work_function_of_the_upper_face_eV": 6.1, "about": "This is the lowest form that was found from starts near the plain cut. One whose atoms have hopped to other sites could be lower.", "largest_move_as_the_opening_relaxed_A": 0.08}, "free_atom_moment_muB": {"rev-vdW-DF2": 1.0, "r²SCAN+rVV10": 1.0, "RPBE": 1.0}, "energies": {"barrier_from_above_eV": {"rev-vdW-DF2": 4.02, "r²SCAN+rVV10": 4.16, "RPBE": 4.15}, "binding_energy_eV": {"rev-vdW-DF2": 3.25, "r²SCAN+rVV10": 3.49, "RPBE": 2.91}, "top_over_the_free_atom_eV": {"rev-vdW-DF2": 0.77, "r²SCAN+rVV10": 0.67, "RPBE": 1.25}, "deepest_minimum_over_the_solid_metal_eV": {"rev-vdW-DF2": -2.42}, "top_over_the_solid_metal_eV": {"rev-vdW-DF2": 1.6}, "deepest_minimum_over_an_adatom_on_the_perfect_sheet_eV": {"rev-vdW-DF2": 0.32, "r²SCAN+rVV10": 0.16, "RPBE": 0.26}, "top_over_an_adatom_on_the_perfect_sheet_eV": {"rev-vdW-DF2": 4.34, "r²SCAN+rVV10": 4.32, "RPBE": 4.41}}, "agreement": {"barrier_from_above": "The 3 functionals span 0.14 eV (3% of rev-vdW-DF2's value), and agree on the sign.", "binding_energy": "The 3 functionals span 0.58 eV (18% of rev-vdW-DF2's value), and agree on the sign.", "top_over_the_free_atom": "The 3 functionals span 0.58 eV (75% of rev-vdW-DF2's value), and agree on the sign."}, "rates": {"about": "log₁₀ of the passages a second of an atom at the upper landing, by Arrhenius's law with an assumed, and not calculated, attempt frequency of 10¹³ per second. It leaves out getting away on the far side, and the atom's leaving by easier ways.", "at_100_C": {"rev-vdW-DF2": -41.3, "r²SCAN+rVV10": -43.2, "RPBE": -43.1, "spread_in_decades": 1.9}, "at_400_C": {"rev-vdW-DF2": -17.1, "r²SCAN+rVV10": -18.1, "RPBE": -18.1, "spread_in_decades": 1.0}}, "landing_from_above": {"height_A": 3.34, "nearest_neighbours_A": {"S": [3.46, 3.46, 3.67, 3.67], "Nb": [3.76, 3.93, 3.93]}, "guest_hirshfeld_moment_muB": 0.0, "guest_bader_charge_e": 0.87, "largest_move_of_a_sheet_atom_A": 0.1, "cell_moment_muB": {"rev-vdW-DF2": 0.0, "r²SCAN+rVV10": 2.0, "RPBE": 0.0}, "work_function_of_the_upper_face_eV": 4.93}, "top_of_the_path": {"height_A": -0.0, "nearest_neighbours_A": {"S": [2.84, 2.88, 3.17], "Nb": [3.0, 3.1, 3.28, 3.44, 3.7]}, "guest_hirshfeld_moment_muB": 0.0, "guest_bader_charge_e": 0.69, "sheet_bonds_opened": ["Nb–S from 2.54 to 4.68 Å", "Nb–S from 2.43 to 4.17 Å"], "sheet_bonds_made": ["Nb–S from 5.35 to 2.78 Å", "Nb–S from 4.16 to 2.41 Å"], "largest_move_of_a_sheet_atom_A": 2.52, "cell_moment_muB": {"rev-vdW-DF2": 0.0, "r²SCAN+rVV10": 0.81, "RPBE": 0.0}, "work_function_of_the_upper_face_eV": 5.79, "energy_of_bending_the_sheet_alone_eV": 2.59}, "lower_minimum_away_from_the_opening": {"under_the_deepest_that_counts_eV": 0.16, "height_A": 3.95, "from_the_axis_A": 5.06, "nearest_neighbours_A": {"S": [3.07, 3.07, 3.1]}}, "path": {"about": "From above to below, in rev-vdW-DF2, without the finer mesh. Energies count from the landing from above, and the images' include the smearing's entropy.", "steps": [{"minimum_eV": 0.0, "height_A": 3.34, "nearest_neighbours_A": {"S": [3.46, 3.46, 3.67, 3.67], "Nb": [3.76, 3.93, 3.93]}}, {"hop": "climbed", "top_eV": 4.04, "images_height_A": [3.34, 3.23, 3.24, 1.89, -0.0, -2.2, -3.15, -3.32, -3.34], "images_eV": [0.01, 1.75, 1.96, 2.72, 4.07, 2.47, 1.88, 1.43, 0.01], "images_cell_moment_muB": [0, 0, 0, 0, 0, 0, 0, 0, 0]}, {"minimum_eV": 0.0, "height_A": -3.34, "nearest_neighbours_A": {"S": [3.46, 3.46, 3.67, 3.67], "Nb": [3.76, 3.93, 3.93]}}], "crosses_this_far_from_the_axis_A": 0.9}, "structures": {"about": "Cartesian positions in Å, from rev-vdW-DF2, of the guest and of 24 of the sheet's atoms about its way.", "cell": [[13.329, 0.0, 0.0], [-6.664, 11.543, 0.0], [0.0, 0.0, 17.0]], "empty": ["Nb -1.64 0.95 0.00", "S -1.66 2.81 1.55", "S -1.66 2.81 -1.55", "Nb 1.71 -4.84 0.00", "Nb 0.00 -1.89 0.00", "S 1.60 -2.84 1.55", "S 1.60 -2.84 -1.55", "Nb 1.64 0.94 0.00", "S 3.26 0.03 1.55", "S 3.26 0.03 -1.55", "Nb -0.01 3.82 0.00", "S 1.65 2.81 1.55", "S 1.65 2.81 -1.55", "Nb 3.32 -1.92 0.00", "Nb 5.05 0.94 0.00", "Nb -5.04 0.94 0.00", "S -3.26 0.03 1.55", "S -3.26 0.03 -1.55", "Nb -1.69 -4.84 0.00", "S 0.00 -5.75 1.55", "S 0.00 -5.75 -1.55", "Nb -3.31 -1.91 0.00", "S -1.61 -2.84 1.55", "S -1.61 -2.84 -1.55"], "landing_from_above": ["K 0.00 -0.28 3.30", "Nb -1.63 0.95 -0.06", "S -1.63 2.78 1.54", "S -1.67 2.84 -1.56", "Nb 1.69 -4.84 0.01", "Nb 0.00 -1.89 -0.10", "S 1.59 -2.80 1.53", "S 1.63 -2.88 -1.58", "Nb 1.63 0.95 -0.06", "S 3.22 0.02 1.55", "S 3.29 0.03 -1.57", "Nb 0.00 3.84 -0.01", "S 1.63 2.78 1.54", "S 1.67 2.84 -1.56", "Nb 3.31 -1.91 -0.02", "Nb 5.03 0.94 0.02", "Nb -5.03 0.94 0.02", "S -3.22 0.02 1.55", "S -3.29 0.03 -1.57", "Nb -1.69 -4.84 0.01", "S 0.00 -5.74 1.58", "S 0.00 -5.77 -1.53", "Nb -3.31 -1.91 -0.02", "S -1.59 -2.80 1.53", "S -1.63 -2.88 -1.58"], "top_of_the_path": ["K -0.11 -0.86 -0.24", "Nb -2.06 1.39 0.12", "S -1.67 3.02 1.79", "S -1.78 3.07 -1.56", "Nb 1.52 -5.30 0.79", "Nb 0.93 -3.71 -1.48", "S 1.61 -2.92 0.69", "S 2.19 -2.29 -2.74", "Nb 1.96 1.44 -0.05", "S 3.13 -0.16 1.34", "S 3.36 0.30 -1.78", "Nb -0.07 3.94 0.05", "S 1.56 2.93 1.72", "S 1.59 3.08 -1.68", "Nb 3.45 -1.81 -0.56", "Nb 4.98 0.98 0.02", "Nb -4.99 1.02 0.10", "S -3.27 -0.03 1.68", "S -3.21 -0.04 -1.48", "Nb -1.82 -4.84 0.27", "S -0.31 -5.93 2.06", "S -0.06 -5.90 -1.18", "Nb -3.34 -2.00 0.10", "S -1.70 -2.85 1.65", "S -1.39 -3.07 -1.57"]}, "run_times": ["relaxation with rev-vdW-DF2 in our DFT code (3 atoms): 11 s on 8 vCPUs (AMD EPYC).", "starting structures, relaxed by the learned potential PET-MAD-S 1.6 (46 atoms): 42 s on 4 vCPUs (AMD EPYC).", "rev-vdW-DF2 relaxations in our DFT code, with searches for lower electronic states, 20 runs (46 to 47 atoms): 75 to 373 s each on 16 vCPUs (AMD EPYC, Intel Xeon).", "a search for resting places and paths, by the learned potential PET-MAD-S 1.6 (47 atoms): 511 s on 8 vCPUs (Intel Xeon).", "rev-vdW-DF2 climbing elastic band in our DFT code, with a search for lower electronic states at its top, 2 runs (47 atoms): 489 to 747 s each on 16 vCPUs (Intel Xeon).", "single points in our DFT code, with searches for lower electronic states, by rev-vdW-DF2, r²SCAN+rVV10, RPBE, 5 runs (1 to 47 atoms): 31 to 1,640 s each on 16 vCPUs (AMD EPYC, Intel Xeon, Intel Xeon 6975P-C).", "single points in our DFT code, with searches for lower electronic states, by rev-vdW-DF2 (46 atoms): 63 s on 16 vCPUs (AMD EPYC).", "rev-vdW-DF2 relaxation of the solid metal in our DFT code (1 atoms): 12 s on 8 vCPUs (AMD EPYC)."]}